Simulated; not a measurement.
{"formula": "VCrNi6", "space_group": "Pmm2", "property": "altermagnetism and spin splitting", "method": {"name": "r²SCAN", "program": "dft", "known_error": "Its classing of a given order agreed with a second analysis for all 137 antiferromagnets in our tests, so it is as sure as the calculated order and structure."}, "notes": ["The remaining notes are on the crystal's structure and ground state.", "r²SCAN puts the magnetic metals Cr, Fe and Co too low in energy beside many of their compounds, so one that has been made can seem unstable, most of all where that element is among its competing phases.", "r²SCAN can give a metal moments that are too large, or that the real one lacks, and can choose the wrong order."], "structure": {"cell": {"a": 4.059, "b": 4.95, "c": 4.333}, "sites": [["V", "1a", 0, 0, 0], ["Cr", "1d", 0.5, 0.5, 0.3151], ["Ni", "1b", 0, 0.5, 0.9897], ["Ni", "1c", 0.5, 0, 0.3268], ["Ni", "2g", 0, 0.2498, 0.4938], ["Ni", "2h", 0.5, 0.2511, 0.8205]], "relaxed_in": "r²SCAN", "starting_structure": "a guess, made by putting other elements into a structure that a learned potential had relaxed, and scaling its cell"}, "values": {"is_altermagnet": false, "largest_spin_moment_within_a_sphere_μB": 2.33}, "ground_state": {"method": "r²SCAN", "program": "dft", "energy_above_hull_meV_per_atom": 24, "magnetic_order": "antiferromagnetic"}, "notes_on_the_results": {"notes": ["In the calculated order, spins are opposed in all of the Cr–Cr pairs at 4.06 Å and in all at 4.33 Å. The real crystal's pattern can be another.", "It isn't an altermagnet, since a translation takes one spin's atoms to the other's, which makes the two spins' bands the same at every k-point. None of the orders that were searched is one."]}}